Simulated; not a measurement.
{"formula": "NdVO4", "space_group": "I4_1/amd", "property": "each d shell's own U and V, and the gap and moments with them", "method": {"name": "linear response for U and V, starting from the crystal as relaxed in r²SCAN", "program": "dft", "settings": {"element": "V"}, "run_in": "PBEsol+U+V", "as_run": ["The DFT code calculated U and V by linear response in PBEsol, without spin and with no atom moved, and repeated that until they were self-consistent."], "by_quantity": ["band gap: PBEsol with its own U and V"], "in_general": "U, the repulsion within a d shell, and V, that with the ligands' p shells, come from their occupations' response to shifted levels, self-consistently in PBEsol, on the ground state's structure and magnetic order. A U belongs to its functional and orbitals, here the 2+ ions'. Gaps missed measured ones by 0.7 eV on average. A 3d oxide's valence top can be falsely O p, as in LiCoO₂. The DFT code calculates the states, their responses and each U and V. Our own scripts take means, gaps and orbitals' shares from its outputs, and the middle of any V that it gives only as a range.", "caveats": ["U and V are calculated, but the orbitals on which they act were chosen here partly for giving gaps nearer to some measured ones, perhaps including this crystal's.", "Our PAW files hold the 4f electrons of Nd in the core, as those of a trivalent ion, so its 4f moments and levels are left out unless a method treats that shell by name."]}, "notes": ["The DFT code calculated U and V by linear response in PBEsol, without spin and with no atom moved, and repeated that until they were self-consistent."], "values": {"mean_U_by_linear_response_in_eV": 6.51, "mean_V_to_the_ligands_by_linear_response_in_eV": 1.38, "band_gap_by_PBEsol+U+V_in_eV": 3.73, "largest_moment_of_an_atom_by_PBEsol+U+V_in_μB": 0, "d_share_of_the_valence-band_top_by_PBEsol+U+V_in_%": 0}, "structure": {"origin_choice": 2, "cell": {"a": 7.362, "c": 6.437}, "sites": [["Nd", "4a", 0, 0.75, 0.125], ["V", "4b", 0, 0.25, 0.375], ["O", "16h", 0, 0.0708, 0.2062]], "relaxed_in": "r²SCAN", "starting_structure": "a measured one from the Crystallography Open Database"}, "notes_on_the_results": {"notes": ["U: V 6.51 eV. V: V–O 1.38 eV at 1.71 Å.", "Raising the d levels of one V atom drives electrons out of its shell at 0.456 per eV with the potential held, and at 0.123 once the other electrons have responded. U is roughly the difference of those two rates' reciprocals.", "Occupations of the natural d orbitals, out of 1: V, 3.10 electrons, 0.35 × 2, 0.33, 0.26 × 2 of each spin.", "Band gap: U and V give 3.73 eV, the same U alone gives 3.35 eV, and plain PBEsol gives 2.96 eV.", "Within 0.3 eV of the k-mesh's band edges, the valence band is 98% O p, and the conduction band 62% V d and 36% other orbitals. Here d is counted on the 2+ ions' orbitals, and the other orbitals are all the rest, such as s bands and the other cations' empty shells."]}, "run_times": {"this_calculation": ["PBEsol+U+V self-consistent Hubbard parameters by DFPT with ground states and bands (12 atoms, 2×2×2 k-mesh, 2×2×2 q-mesh): 2.7 min on 4 vCPUs (Intel Xeon)."]}}